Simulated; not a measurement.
{"material": "amorphous Si₉₅Al₅ oxynitride with 24% N", "nominal_atomic_percent": {"Al": 1.81, "N": 15.32, "O": 48.5, "Si": 34.38}, "how_its_cells_were_made": "The learned potential PET-MAD-S 1.6 cooled 6 melts of about 103 atoms (starting temperature 3900 to 4500 K) at 87 to 99 K/ps, with its pressure corrected to DFT's, to 45% of their starting temperature, and then to 300 K in a few ps. VASP, in r²SCAN+rVV10 without spin, then relaxed each glass's atoms and volume at 0 K. Springs kept the hot anions from pairing. So fast a quench leaves more disorder than a real glass has, and the composition may really crystallise or unmix.", "cell": "Number 2 of 6. One cell's values scatter about the glass's.", "atoms_in_the_cell": {"Al": 1, "N": 15, "O": 49, "Si": 35}, "structure": {"method": "A learned potential's quench, last relaxed in r²SCAN+rVV10 by our DFT code.", "cubic_cell_side_angstrom": 11.002, "positions_angstrom": {"Al": [[1.08, 0.36, 5.12]], "N": [[6.01, 8.61, 5.25], [6.54, 0.88, 7.29], [10.32, 4.92, 1.23], [2.83, 7.15, 5.54], [5.93, 1.66, 2.06], [1.93, 9.91, 4.31], [3.13, 4.8, 7.34], [3.4, 3.83, 9.99], [4.13, 0.57, 6.97], [10.59, 7.73, 0.71], [5.14, 5.83, 5.99], [1.28, 0.28, 6.93], [0.66, 5.79, 6.61], [9.0, 1.82, 6.43], [4.8, 3.01, 5.86]], "O": [[10.54, 0.7, 4.5], [6.1, 4.37, 2.38], [2.05, 6.97, 8.34], [8.06, 8.32, 1.48], [0.97, 8.75, 6.58], [10.39, 6.13, 9.47], [8.7, 4.28, 3.31], [1.79, 9.06, 1.78], [9.59, 5.88, 5.11], [4.42, 7.62, 9.1], [1.19, 0.56, 2.2], [0.52, 7.48, 4.37], [9.64, 4.51, 7.52], [0.59, 4.94, 3.73], [10.21, 2.23, 2.03], [2.51, 9.49, 8.66], [1.68, 3.83, 1.44], [2.47, 2.33, 8.16], [3.15, 4.61, 4.53], [5.89, 3.44, 10.89], [10.96, 9.91, 8.83], [3.67, 10.92, 2.33], [8.31, 6.18, 0.06], [3.6, 2.22, 0.89], [9.92, 10.31, 1.92], [7.26, 6.4, 4.73], [4.99, 1.46, 9.44], [7.91, 2.89, 8.33], [1.6, 6.41, 1.8], [7.75, 4.11, 5.79], [5.46, 3.9, 8.28], [8.07, 3.16, 1.07], [5.59, 9.84, 8.74], [0.92, 4.29, 8.87], [10.69, 0.69, 10.88], [2.3, 2.01, 5.45], [6.78, 8.05, 10.12], [8.82, 0.46, 8.88], [8.3, 10.42, 5.32], [5.77, 0.78, 4.67], [3.68, 2.33, 3.39], [4.56, 6.45, 3.35], [6.91, 10.27, 3.13], [6.6, 7.46, 7.55], [9.08, 9.65, 10.58], [2.28, 7.76, 10.71], [3.92, 4.99, 1.28], [8.13, 1.53, 3.8], [5.94, 6.73, 1.19]], "Si": [[8.27, 5.14, 4.63], [4.2, 1.44, 2.16], [0.82, 5.04, 2.1], [9.05, 0.88, 5.01], [2.27, 6.23, 6.93], [1.29, 7.77, 0.98], [5.39, 1.41, 6.13], [3.46, 3.05, 4.78], [2.59, 1.27, 6.99], [7.24, 7.33, 0.47], [6.31, 7.12, 5.92], [2.86, 8.01, 9.25], [4.76, 4.43, 6.91], [9.93, 6.19, 0.06], [1.64, 8.41, 5.12], [7.0, 9.69, 4.65], [9.35, 3.64, 1.93], [0.15, 5.98, 4.95], [10.89, 5.29, 8.13], [6.49, 3.15, 1.35], [5.24, 0.33, 8.28], [1.17, 9.85, 7.77], [8.07, 1.35, 7.8], [2.17, 10.32, 2.67], [3.09, 3.75, 0.66], [10.71, 0.74, 1.53], [9.94, 10.73, 9.77], [5.89, 8.24, 8.8], [3.93, 6.06, 4.78], [9.45, 9.02, 1.01], [5.14, 5.65, 2.06], [8.63, 3.44, 6.96], [4.95, 3.1, 9.63], [6.73, 0.88, 3.32], [2.44, 3.87, 8.61]]}}, "density": {"method": "The volume that VASP's r²SCAN+rVV10 gave after the learned potential's quench.", "known_error": "It was 4% from the measured density (root mean square) in 45 oxide glasses and dense films.", "g_per_cm3": 2.5}, "thermal_conductivity": {"method": "Calculated by the harmonic theory of Allen and Feldman, in r²SCAN+rVV10 without spin, by our plane-wave PAW DFT code. That relaxed the cell's atoms again at its volume, to 0.003 eV/Å, and found its force constants by perturbation theory, at 500 eV and Γ. They were interpolated to 4×4×4 wavevectors, with the long-ranged forces of the Born charges. A mode's diffusivity sums its couplings to the others by the heat flux, and we gave that sum's delta function a Gaussian's standard deviation of 1.6 meV, which is four spacings of the lower half of the modes. The modes have Bose–Einstein statistics, and the structure is frozen at every temperature. Anharmonicity, the long free paths of sound waves, any electrons' heat and a film's interfaces are left out.", "known_error": "It usually reads low, and it failed its check on films. For about 55 bulk oxide glasses at room temperature, it gave a median 0.8 of the measured value, and 0.65 to 1.1 for eight in ten. About a quarter of those were measured as diffusivities, which we multiplied by our own heat capacities. For 19 oxide and nitride films the median was 0.8 too, but that range was 0.5 to 1.6, and it predicted the changes between one laboratory's films no better than assuming none. In–Zn and In–Ga–Zn oxides read 0.45 to 0.75, and no oxide of Hf or Zr could be checked. Other temperatures are nearly unchecked, and the cold values can be much lower still, as Si₃N₄'s was at 100 K.", "at_300_k_w_per_m_k": 1.05, "along_x_y_and_z_at_300_k_w_per_m_k": [0.962, 1.05, 1.12], "by_temperature_w_per_m_k": {"100 K": 0.455, "150 K": 0.675, "200 K": 0.836, "250 K": 0.955, "300 K": 1.05, "400 K": 1.17, "500 K": 1.25, "600 K": 1.3}}, "dielectric_response": {"method": "Perturbation theory in r²SCAN+rVV10 by our DFT code, on a shifted 2×2×2 mesh, with the ions' part from the harmonic modes at Γ. One soft mode can dominate that part in a cell.", "known_error": "These weren't themselves checked against measurements. In 356 oxide cells both constants were a median 2% above those of a method in VASP, whose static constant erred by about 25% against measured oxides. That one was 1.6 to 1.8 times too high for five of nine films with much La or Zr, and only 0.4 to 0.6 of the four highest measured constants, those of Nb₂O₅, SrTa₂O₆, LaLuO₃ and a bismuth borate.", "electronic_dielectric_constant": 2.56, "static_dielectric_constant": 5.3, "mean_born_charges_e": {"Al": 2.64, "N": -2.02, "O": -1.74, "Si": 3.23}}, "run_times": ["r²SCAN+rVV10 relaxation, perturbation theory with a field and Allen–Feldman sums in our DFT code (100 atoms): 364 s on 16 vCPUs (AMD EPYC)."]}